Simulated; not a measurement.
{"formula": "CuVO3", "space_group": "Im-3", "property": "plasma frequency and Fermi velocity", "method": {"name": "r²SCAN", "program": "The DFT code and BoltzTraP2 26.3.1", "known_error": "In our tests on 28 metals, its plasma frequencies missed the measured ones by 13% in the median and were mostly too high, most of all in the magnets Fe and FeSn, at 1.7 and 2.6 times the measured."}, "notes": ["BoltzTraP2 interpolated the bands from 159 irreducible k-points. The sums over the Fermi surface are at 300 K, without spin–orbit coupling. The plasma frequency is Drude's, unscreened. All electrons are taken to have one mean free path λ, which isn't calculated. Correlations that make electrons heavier are left out.", "These are the figures of the magnetic order that is given, and can change much with that order.", "The remaining notes are on the crystal's structure and ground state.", "A real form can lie above another if it is made at high pressure or temperature. DFT can also misrank two forms, as r²SCAN puts rutile above anatase, and hcp Co above bcc.", "r²SCAN binds monovalent Cu in oxides too weakly against divalent Cu and the metal, by about 0.1 eV for each Cu atom in our test against measurement. So it makes Cu₂O unstable against CuO and Cu, though the real one is stable.", "Without a U, r²SCAN can turn an insulating oxide or halide with moments into a metal.", "r²SCAN can give a metal moments that are too large, or that the real one lacks, and can choose the wrong order."], "caution": "The crystal's structure or ground state is in some doubt; see the notes after the results.", "structure": {"cell": {"a": 7.217}, "sites": [["Cu", "2a", 0, 0, 0], ["Cu", "6b", 0, 0.5, 0.5], ["V", "8c", 0.25, 0.25, 0.25], ["O", "24g", 0, 0.1847, 0.3023]], "relaxed_in": "r²SCAN", "starting_structure": "a calculated one from the Materials Project"}, "values": {"plasma_frequency_eV": 2.09, "rms_fermi_velocity_1e5_m_per_s": 2.43, "resistivity_times_mean_free_path_1e-16_ohm_m2": 29.7, "spin_polarisation_of_current_percent": 100}, "ground_state": {"method": "r²SCAN", "program": "dft", "energy_above_hull_meV_per_atom": 75, "magnetic_order": "ferrimagnetic"}, "notes_on_the_results": {"notes": ["The mean plasma frequency is 0.00 eV for the spin of the positive moments and 2.09 eV for the spin of the negative moments, which add in squares. In these sums the two spins have 0.00 and 0.27 states per eV and atom. With one relaxation time, the current's spin polarisation is 100%, in favour of the spin of the negative moments.", "The remaining notes are on the crystal's structure and ground state.", "The crystal lies 75 meV per atom above another structure of this formula, one from the Materials Project in space group R-3."]}, "run_times": {"this_property": ["r²SCAN single point with band energies, 5 runs (20 atoms, 8×8×8 k-mesh, spin-polarised): from 28 s (bands at 35 k-points) to 98 s (bands at 320 k-points) on 16 vCPUs, summing to 4.0 min.", "BoltzTraP2, band interpolation and Boltzmann transport, 3 runs (20 atoms, 19 bands): from 4 s (159 irreducible k-points) to 5 s (76 irreducible k-points) on 4 vCPUs (AMD EPYC), summing to 14 s.", "Together these used 65 vCPU-minutes."]}}